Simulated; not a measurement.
{"formula": "EuYbCu2Sb2", "space_group": "P-3m1", "property": "band gap", "method": {"name": "HSE06, without phonons or spin–orbit coupling", "program": "dft", "known_error": "In our tests HSE06 closed several narrow gaps, of up to 0.3 eV, and an optical one of 0.75 eV. A zero can also be false where the real crystal has a lower symmetry."}, "notes": ["The run keeps the crystal's symmetry, so it could miss a gap that needs orbitals or charges to order.", "The remaining notes are on the crystal's structure and ground state.", "r²SCAN puts Eu's filled 4f levels too high, which narrows the gap of a compound of divalent Eu or closes it, and its volume can be 5% too small. r²SCAN binds trivalent Yb too weakly, by about 0.6 eV for each Yb atom beyond its usual error, and divalent YbCl₂ by 0.4, in our tests against measurement. It also puts Yb's filled 4f levels too high, which narrows the gap of a compound of divalent Yb or closes it.", "r²SCAN can choose the wrong magnetic order in a metal."], "caution": "The crystal's structure or ground state is in some doubt; see the notes after the results.", "structure": {"cell": {"a": 4.446, "c": 8.226}, "sites": [["Eu", "1a", 0, 0, 0], ["Yb", "1b", 0, 0, 0.5], ["Cu", "2d", "1/3", "2/3", 0.2707], ["Sb", "2d", "1/3", "2/3", 0.7402]], "relaxed_in": "r²SCAN", "starting_structure": "a calculated one from the Open Quantum Materials Database"}, "values": {"band_gap_eV": 0.0}, "ground_state": {"method": "r²SCAN", "program": "dft", "energy_above_hull_meV_per_atom": 0, "band_gap_eV": 0.0, "band_gap_with_spin_orbit_eV": 0.0, "magnetic_order": "ferromagnetic", "kind_of_order_is_decided_in_this_method": false}, "notes_on_the_results": {"notes": ["It isn't counted as a half-metal in HSE06: the minority spin has a gap of 0.09 eV, but the Fermi level lies at or beyond its lower edge.", "The remaining notes are on the crystal's structure and ground state.", "The magnetic order is undecided, since the lowest states are too close to rank with confidence.", "Spin–orbit coupling takes the ground state's density of states at the Fermi level from 0.27 to 1.24 per eV per atom. So large a change may come from a sharp peak, and is then unreliable."]}, "run_times": {"this_property": ["HSE06 single point with band energies, 2 runs (6 atoms, 144 k-points, bands at 2 k-points, spin-polarised): 95 s to 3.1 min each on 16 vCPUs (Intel Xeon).", "PBEsol+U single point, 2 runs (6 atoms, 36 k-points, spin-polarised): 7 to 9 s each on 4 vCPUs (Intel Xeon).", "PBEsol+U search for the lowest filling of the orbitals (6 atoms, 36 k-points, spin-polarised, light settings): 6 s on 4 vCPUs (Intel Xeon).", "Together these used 76 vCPU-minutes."]}}